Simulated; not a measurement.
{"step": "MoH2(EtCp)2* → MoH2(cyclo[C(CH2CH2)CHCHCHCH])(EtCp)* + H*", "covered_by": "NH*, 16 in the cell, or 9.1 a nm²", "abbreviations": {"EtCp": "ethylcyclopentadienyl, C7H9"}, "face": "Mo(110)", "about": "Part of a network of reactions for the thermal atomic layer deposition of Mo on itself. The slab was cut from the crystal at rev-vdW-DF2's lattice (a = 3.149 Å), and is 6.7 Å thick, with its lowest 50% of atoms held. In rev-vdW-DF2's tests of this slab with Cl, CO and an adatom, a finer k-mesh than the energies' moved an energy of adsorption by up to 0.03 eV (1.5%), a wider cell (where the site was the same) by 0.02 eV (0.8%), and more held layers by 0.02 eV (0.9%), where the percentages are of those energies' mean size. ", "method": "Plane-wave PAW DFT in our DFT code. rev-vdW-DF2 made the structures and vibrations, from starts that learned potentials proposed, and r²SCAN+rVV10, optB88-vdW and RPBE are single points on those structures. optB88-vdW is close kin to rev-vdW-DF2, so their agreement shows little. RPBE has no dispersion, so it binds large fragments too weakly, to the slab and to each other. A star marks what is adsorbed. Energies are electronic, with no zero-point energy unless they say so. PET-MAD ran with D3 dispersion. The slab is Mo100, with its lowest 50 atoms held, in a cell of 1.75 nm² by 25 Å, with a dipole correction. Its k-mesh is 2×2 shifted for structures and 3×3 for energies, which are extrapolated from a Gaussian smearing of 0.2 eV. Each energy had a search for lower electronic states. rev-vdW-DF2's also tested for a magnet, and the other methods have spin only where it found one. In a bond or a structure the slab's atoms are marked (s) and the layer's (l), and z is from the slab's highest atom under the layer alone. Atoms count as bonded within 1.22 times the sum of their covalent radii plus 0.1 Å, and hollows of different stacking aren't told apart. Wavenumbers are with the slab held still, so by the reduced mass the stretch of a bond to one of its atoms is too low, by up to about half where that atom is much the lighter. The layer is held still too, so the stretch of a heavy atom's bond to one of its light atoms can be several times too low. The layer's copies are spectators, and whatever the equation names is added to them. Every structure has that same count, which stay whole on the slab but are arranged anew, and its energy is taken against the layer alone, as its own search arranged it, which needn't be the lowest way. What is added can squeeze the spectators into the rest of a small cell, which can cost more than on a wide face at this coverage. Only a metal atom that is added, bare or in a complex, may bond to spectators, and not if one of its ligands is their like. Any other bond to one counts as another species, and so as another step. Whether such a layer would form, or last at a process's temperature, isn't tested here. Each reactant and product is at its lowest found, in a cell of its own with the whole layer. But MoH2(EtCp)2* was sought by landing the free molecule, so a lower form may lie behind a barrier. A path may pass through such a form, and the values still count from the given one.", "the_layer_alone_in_rev-vdW-DF2": {"copies_by_their_bonds": {"N to 3 Mo": 11, "N to 4 Mo": 5}}, "search": "The learned potential PET-MAD began 18 scans and 40 guesses with the bonds half made, tried tops in 64 further arrangements of the spectators, and refined the lowest. DFT tried 1 of its lowest paths, and a lower one may exist. Moves between sites, of the spectators too, are taken to be faster than the step.", "known_errors": ["Against 15 barriers of small molecules on Ru, Rh, Ir and NiAl, derived from measurements (three are those of functionals that match molecular beams, one of them RPBE), the mean absolute error was 0.41 eV (46% of the mean size) in rev-vdW-DF2, 0.50 (55%) in r²SCAN+rVV10, 0.35 (39%) in optB88-vdW and 0.16 (18%) in RPBE. On average rev-vdW-DF2 put the 7 from the gas 0.56 eV (77%) too low, the 5 splittings on the surface 0.29 eV (31%) too low and the 3 recombinations 0.28 eV (22%) too high. In rev-vdW-DF2, 29 differences between them of over 0.2 eV (0.87 on average) were 58% off, and 86% had the right sign. So rev-vdW-DF2 missed our pass mark (0.2 eV and 25%, with differences under 50% off and 85% right in sign). RPBE met it. Trends between faces are barely tested. No measured case had a halogen, a precursor or a large ligand, or was on Mo or a silicide.", "In all 26 whole reactions that were checked against tabulated enthalpies (of metal halides, carbonyls and RuO₄), all four methods put the way from the gaseous precursor to the film too far uphill, by a mean 1.6 to 1.9 eV a molecule (47% to 57% of the mean size). Their spread doesn't show this error, and how it's shared among the steps is unknown.", "That check is of clean faces. Among spectators only two values were checked, water's binding among O on Ru and CO's barrier to burning among O on Rh (with 0.44 of a layer, against the measured 0.5), and the mean absolute error was 0.18 eV (20% of the mean size) in rev-vdW-DF2, 0.33 (37%) in r²SCAN+rVV10, 0.18 (21%) in optB88-vdW and 0.27 (30%) in RPBE. These are too few for a pass.", "A lower arrangement may exist. A fragment that is no step's reactant has seldom had such a start.", "Of 161 random states and tops on covered faces, a search twice as long from another seed found one lower by over 0.1 eV for 29 (18%), by 1.12 eV at most, and only a higher one for 25. It found one for 1 of the 2 that had none.", "In 14 random cases with no spin in the narrower cells, VASP's r²SCAN+rVV10 gave the saddles' heights over their two ends within 0.008 eV of this program's on average (1.0% of their mean size), and 0.04 eV at worst."], "outcome": "The top is a saddle that was converged on DFT's forces, with a negative curvature along its mode. DFT relaxations from its two sides gave the structures before and after it. Those could stop at 0.05 eV/Å, so either may be a shelf and no true minimum.", "top_above_the_reactants_eV": {"covered": {"rev-vdW-DF2": 1.15, "r²SCAN+rVV10": 1.16, "optB88-vdW": 1.28, "RPBE": 1.56, "range": "0.41 eV, 32% of their mean size (0.13 eV without RPBE)"}, "clean": {"rev-vdW-DF2": 0.7, "r²SCAN+rVV10": 0.72, "optB88-vdW": 0.79, "RPBE": 1.02}}, "top_above_the_free_molecule_eV": {"covered": {"r²SCAN+rVV10": -1.66, "optB88-vdW": -1.01, "RPBE": 2.51, "signs": "differ, but only by RPBE's"}, "clean": {"rev-vdW-DF2": -4.07, "r²SCAN+rVV10": -4.5, "optB88-vdW": -3.8, "RPBE": -1.16}}, "rise_of_the_top_from_the_clean_face_eV": {"rev-vdW-DF2": 2.81, "r²SCAN+rVV10": 2.84, "optB88-vdW": 2.79, "RPBE": 3.66, "range": "0.87 eV, 29% of their mean size (0.05 eV without RPBE)", "signs": "agree"}, "entrance": "PET-MAD pressed the molecule through the layer onto the slab and lifted it off in several ways, and DFT relaxed only the highest point of the lowest one or two, with the height of its centre held and springs that keep its bonds from stretching far, which can raise it. A point whose layer then moved by over 0.8 Å is passed over, so the easiest way in may be lower. It lay 3.6 Å from the slab, and at -0.33 eV against the free molecule in rev-vdW-DF2. So no clear barrier over the gas was seen, but the potential may hide one further in.", "rates": {"about": "By transition-state theory, at kT/h over the highest in free energy of the top and the two sides, with no tunnelling, diffusion or count of equivalent paths. Where two fragments meet, a constant is per site, and is to be multiplied by both coverages. The adsorbate's atoms vibrate harmonically on a rigid slab, with imaginary modes and those under 50 cm⁻¹ raised to that, which understates the entropy of what is loosely bound. They leave out the layer's own vibrations and the entropy of its arrangements. The products apart have no energy here, so no rise to them is counted.", "°C": [200, 300, 400], "forward": {"rev-vdW-DF2_zero_point_change_to_the_top_eV": -0.15, "rev-vdW-DF2_prefactor_over_the_top_at_300_°C_per_s": "6.2e+11", "log10_rate_constant_per_s": {"rev-vdW-DF2": [1.1, 3.0, 4.3], "r²SCAN+rVV10": [1.0, 2.9, 4.2], "optB88-vdW": [-0.3, 1.8, 3.3], "RPBE": [-3.3, -0.7, 1.2], "range": [4.4, 3.7, 3.1], "range_without_RPBE": [1.4, 1.2, 1.0]}}, "from_the_gas": {"about": "Of an ideal gas that is trapped at every collision, and then either leaves or takes this step, on 15 sites a nm². It assumes a free way to where the path begins, which may be a ready hole in the layer, so the real chance may be orders of magnitude lower.", "collisions_per_site_and_s_at_10_Pa": [4800.0, 4400.0, 4000.0], "log10_chance_per_collision_if_the_way_in_is_free": {"rev-vdW-DF2": [0.0, 0.0, 0.0], "r²SCAN+rVV10": [0.0, 0.0, 0.0], "optB88-vdW": [0.0, 0.0, 0.0], "RPBE": [-31.1, -26.8, -23.8], "range": [31.1, 26.8, 23.8], "range_without_RPBE": [0.0, 0.0, 0.0]}}}, "in_rev-vdW-DF2": {"apart": {"MoH2(EtCp)2*": "Mo to 4 Mo; C to 1 Mo (×3); C to 3 Mo; H to 1 Mo; H to 2 Mo"}, "along_the_path": {"before": {"eV_against_the_top_on_the_structures_mesh": -1.14, "parting_C2–H5_Å": 1.1, "bonded": "Mo to 4 Mo; C to 1 Mo (×3); C to 3 Mo; H to 1 Mo; H to 2 Mo"}, "top": {"eV_against_the_top_on_the_structures_mesh": 0.0, "parting_C2–H5_Å": 1.58, "bonded": "Mo to 4 Mo; C to 1 Mo (×5); H to 2 Mo (×2); C to 2 Mo; H to 1 Mo"}, "after": {"eV_against_the_top_on_the_structures_mesh": -0.98, "parting_C2–H5_Å": 2.94, "bonded": "Mo to 4 Mo; C to 2 Mo; H to 1 Mo (×2); H to 2 Mo (×2); C to 1 Mo (×3); C to 3 Mo"}}, "at_the_top": {"bonds_to_the_slab_Å": {"Mo1–Mo(s)": [2.62, 3.02, 3.03, 3.39], "C2–Mo(s)": [2.49], "H5–Mo(s)": [1.81, 2.17], "C9–Mo(s)": [2.57], "C10–Mo(s)": [2.33], "C12–Mo(s)": [2.22], "C14–Mo(s)": [2.39, 2.63], "C16–Mo(s)": [2.29], "H34–Mo(s)": [1.97], "H35–Mo(s)": [2.0, 2.14]}, "own_bonds_Å": {"C2–C6": 1.51, "C6–C9": 1.5, "C9–C10": 1.45, "Mo1–C12": 2.34, "C10–C12": 1.5, "Mo1–H13": 1.89, "C12–H13": 1.16, "C12–C14": 1.48, "C9–C16": 1.42, "C14–C16": 1.47, "C18–C22": 1.53, "Mo1–C25": 2.27, "C22–C25": 1.5, "Mo1–C26": 2.31, "C25–C26": 1.44, "Mo1–C28": 2.4, "C26–C28": 1.43, "Mo1–C30": 2.37, "C28–C30": 1.42, "Mo1–C32": 2.3, "C25–C32": 1.44, "C30–C32": 1.43, "Mo1–H34": 1.75, "Mo1–H35": 1.88}, "bader_charge_e": -1.75, "bader_charges_e": {"Mo1": 0.89, "C2": -0.17, "C6": 0.05, "C9": -0.12, "C10": -0.18, "C12": -0.31, "C14": -0.26, "C16": -0.2, "C18": 0.03, "C22": 0.08, "C25": -0.14, "C26": -0.15, "C28": -0.13, "C30": -0.13, "C32": -0.15}, "work_function_eV": {"the_layer_alone": 3.08, "with_it": 2.94}, "wavenumbers_cm-1": "945i 41 54 69 84 97 116 134 145 161 197 206 209 222 254 260 287 301 313 326 332 362 373 426 462 503 531 538 559 579 590 625 641 691 709 735 747 758 761 765 776 796 810 818 844 855 857 880 892 904 924 942 950 991 1001 1004 1028 1035 1040 1048 1059 1114 1118 1130 1181 1196 1199 1216 1217 1247 1262 1294 1300 1328 1336 1355 1358 1375 1385 1400 1409 1418 1428 1442 1443 1458 1634 1740 2380 2834 2923 2933 2936 2946 2954 2973 2994 3003 3008 3036 3077 3103 3110 3116 3131", "to_the_nearest_spectators_Å": ["H8–H(l) 1.98", "H23–H(l) 2.19", "H34–N(l) 2.42"]}}, "notes": ["In RPBE the reactant lies above the free molecule at this structure, so barriers and rates from that state mean little there."], "doubts": ["Some of these results are doubtful; see the notes after them."], "notes_on_the_results": {"doubts": ["MoH2(EtCp)2* has a ring that lies on the surface, and holds its Mo by only one carbon, so it's well on the way to splitting.", "MoH2(EtCp)2* on the clean face has a ring that lies on the slab, and holds its Mo by only one carbon, so it's well on the way to splitting.", "On PET-MAD 36 of 112 starts of MoH2(EtCp)2* on the clean face broke up, so it may split as it lands. Its state is only the lowest that stayed whole.", "The top had the program's warning on its electronic state: density in vacuum."]}, "run_times": ["a search for a fragment's layers with the learned potential PET-MAD (158 atoms): 1,638 s on 16 vCPUs (AMD EPYC).", "anneals by molecular dynamics, and relaxations with a learned potential, and not DFT (132 atoms): 91 s on one shared H100.", "relaxations with a learned potential, and not DFT (132 atoms): 2 s on one shared H100.", "rev-vdW-DF2 relaxation of a slab in our DFT code, 5 runs (132 atoms): 108 to 178 s each on 16 vCPUs (AMD EPYC).", "rev-vdW-DF2 single point on a slab in our DFT code, with a search for lower electronic states, 3 runs (132 atoms): 90 to 723 s each on 16 vCPUs (AMD EPYC).", "a search for a fragment's poses with the learned potential PET-MAD (135 atoms): 2,221 s on 16 vCPUs (Intel Xeon).", "a search for a step's saddles with the learned potential PET-MAD, 2 runs (135 to 167 atoms): 1,180 to 3,588 s each on 16 vCPUs (AMD EPYC, Intel Xeon).", "a search for a fragment's poses among spectators with the learned potential PET-MAD (167 atoms): 1,945 s on 16 vCPUs (AMD EPYC).", "rev-vdW-DF2 search for a saddle and its ends in our DFT code, with the learned potential PET-MAD choosing the steps (167 atoms): 1,823 s on 16 vCPUs (AMD EPYC).", "r²SCAN+rVV10 single point on a slab in our DFT code, with a search for lower electronic states, 2 runs (132 to 167 atoms): 334 to 503 s each on 16 vCPUs (AMD EPYC).", "optB88-vdW single point on a slab in our DFT code, with a search for lower electronic states, 2 runs (132 to 167 atoms): 181 to 328 s each on 16 vCPUs (AMD EPYC, Intel Xeon).", "RPBE single point on a slab in our DFT code, with a search for lower electronic states, 2 runs (132 to 167 atoms): 117 to 142 s each on 16 vCPUs (AMD EPYC).", "a run of our DFT code that needed more memory (167 atoms): 476 s on 16 vCPUs (AMD EPYC).", "rev-vdW-DF2 single point on a slab in our DFT code, with a search for lower electronic states (167 atoms): 622 s on 32 vCPUs (Intel Xeon).", "rev-vdW-DF2 force constants of an adsorbate by finite differences in our DFT code, 6 runs (167 atoms): 1,427 to 5,691 s each on 16 vCPUs (AMD EPYC, Intel Xeon)."]}